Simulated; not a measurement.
{"formula": "AcMgPuO6", "space_group": "P312", "property": "Bader charges", "method": {"name": "r²SCAN+U (U = 1 eV on Pu), with Bader's analysis of the density", "program": "our DFT code", "known_error": "In our tests on over 100 crystals, our DFT code's and VASP's mean charges of an element differed by 0.01 e in the median, and by about 0.3 e at most, in perchlorates, where our DFT code's match a calculation with all the electrons."}, "notes": ["A Bader charge is not an oxidation state: in a salt it's usually smaller, and in an alloy it also counts how the atoms share the space.", "Our own script averages the atoms' charges, and gives any maximum of the density on a bond between two like atoms of a non-metal or metalloid to those atoms.", "The values leave out spin–orbit coupling.", "The remaining notes are on the crystal's structure and ground state.", "With spin–orbit coupling a gap in r²SCAN+U is usually too narrow, so it needn't be nearer the real one than the gap without.", "r²SCAN+U can choose the wrong magnetic order, or give one to a crystal that really has none."], "caution": "The crystal's structure or ground state is in some doubt; see the notes after the results.", "structure": {"cell": {"a": 5.39, "c": 5.378}, "sites": [["Mg", "1a", 0, 0, 0], ["Ac", "1d", "1/3", "2/3", 0.5], ["Pu", "1e", "2/3", "1/3", 0], ["O", "6l", 0.3464, 0.04, 0.2077]], "relaxed_in": "r²SCAN+U (U = 1 eV on Pu)", "starting_structure": "a calculated one from the Alexandria database"}, "values": {"mean_charges_e": {"Mg": 1.76, "Ac": 2.41, "Pu": 2.75, "O": -1.16}, "mean_basin_volumes_Å3": {"Mg": 4.7, "Ac": 22.8, "Pu": 12.9, "O": 15.8}}, "ground_state": {"method": "r²SCAN+U", "program": "our DFT code", "energy_above_hull_meV_per_atom": 44, "magnetic_order": "ferromagnetic", "kind_of_order_is_decided_in_this_method": false}, "notes_on_the_results": {"notes": ["The remaining notes are on the crystal's structure and ground state.", "The ground state's moments on plutonium are the spins alone, without the orbital moments that spin–orbit coupling brings. The real moments on plutonium, and their order, may be quite different, or they may vanish.", "The magnetic order is undecided, since the lowest states are too close to rank with confidence.", "The gap depends on the order: in r²SCAN+U and on the same k-points, another state, with opposed spins and no net moment, has a gap that is 0.06 eV wider."]}, "run_times": {"this_property": ["Our DFT code, r²SCAN+U single point with Bader charges (9 atoms, 392 k-points, spin-polarised): 86 s on 4 vCPUs (Intel Xeon)."]}}